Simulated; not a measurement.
{"formula": "AlVO3", "space_group": "P2_1/m", "property": "refractive index and optical absorption", "method": {"name": "r²SCAN+U by independent particles, moved to HSE06's gap, without excitons, local fields, phonons or spin–orbit coupling", "program": "dft", "known_error": "We have no test on magnets, and in our tests on 54 other crystals with direct gaps over 1.2 eV, it missed the refractive index measured below the gap by 3% on average."}, "notes": ["In a magnet one shift for all transitions is crude, and those within an ion's own shell, which colour many such crystals, are missing. Its magnetic order, with its orbitals, has less symmetry than the given structure, and so adds to any difference between polarisations. Domains, or warmth, would average that part out.", "The onsets share the error of HSE06's gap. In our tests on seven magnetic oxides of Ti or V, HSE06's gap was 0.9 to 2.2 eV wider than the measured one.", "The remaining notes are on the crystal's structure and ground state.", "In our tests on oxides, the gap in r²SCAN with a U missed measured ones by 0.5 eV on average, and was about as often too wide as too narrow.", "r²SCAN+U can choose the wrong magnetic order, or give one to a crystal that really has none."], "structure": {"cell": {"a": 5.028, "b": 3.107, "c": 7.105, "beta": 103.34}, "sites": [["Al", "2e", 0.1394, 0.25, 0.153], ["V", "2e", 0.2806, 0.25, 0.5867], ["O", "2e", 0.4559, 0.25, 0.3548], ["O", "2e", 0.8037, 0.25, 0.9485], ["O", "2e", 0.9592, 0.25, 0.3497]], "relaxed_in": "r²SCAN+U (U = 1 eV on V)", "starting_structure": "a calculated one from the Alexandria database"}, "values": {"refractive_index_at_long_wavelengths": 1.89, "electronic_permittivity": 3.56, "refractive_index_at_589_nm": 1.92, "refractive_index_at_589_nm_by_polarisation": {"nearly perpendicular to the ab plane": 1.86, "at 7° from b": 1.95, "at 8° from a": 1.95}, "birefringence_at_long_wavelengths": 0.084, "birefringence_at_589_nm": 0.094, "abbe_number": 33, "onset_of_direct_absorption_at_1_per_μm_eV": 3.58, "onset_above_band_gap_eV": 0.06, "onset_of_direct_absorption_at_10_per_μm_eV": 5.18, "direct_absorption_at_589_nm_per_μm": 0, "efficiency_of_an_ideal_solar_cell_0.5_μm_thick_by_direct_absorption_percent": 0.8}, "ground_state": {"method": "r²SCAN+U", "program": "dft", "energy_above_hull_meV_per_atom": 94, "magnetic_order": "antiferromagnetic"}, "notes_on_the_results": {"notes": ["Every transition is moved up by 1.45 eV, which makes the least direct gap 3.57 eV, as in HSE06. The band gap in HSE06 is 3.51 eV, and without phonons nothing is absorbed between the two.", "The transition across r²SCAN+U's least direct gap is weak: its Kane energy 2|p|²/m is 0.02 eV, as a mean over polarisations. The first transition at that point whose mean Kane energy is 1 eV or more lies 2.64 eV higher.", "Some polarisation reaches 1 per μm at 3.57 eV, and each has done so by 4.30 eV. But they don't all reach it at once until 4.54 eV.", "Up to 11 eV, the mean ε₂, smoothed, has a peak of 5.0 at 8.9 eV.", "The remaining notes are on the crystal's structure and ground state.", "Another structure of this formula, one from the Materials Project in space group R-3, lies 71 meV per atom below the crystal."]}, "run_times": {"this_property": ["HSE06 single point with band energies (20 atoms, 36 k-points, bands at 9 k-points, spin-polarised): 61 s on 16 vCPUs (AMD EPYC).", "r²SCAN+U single point with independent-particle optics, 2 runs (20 atoms, 192 k-points, spin-polarised): 32 s (1 k-point for the optics, 47 empty bands) and 26 min (72 empty bands) on 16 vCPUs (AMD EPYC).", "Together these used 7.3 vCPU-hours."]}}